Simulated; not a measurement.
{"formula": "La5Au4Ga", "space_group": "P4/mmm", "property": "orbital make-up of the electronic states", "method": {"name": "r²SCAN, with Löwdin's projections of the states", "program": "our DFT code", "known_error": "In our tests on 61 crystals, our DFT code and VASP agreed within 0.05 eV on a centre and 1 point on a share nine times in ten, but another choice of orbitals often changes a share by 10 to 60% of itself, and typically moves a centre by 0.1 eV, or by 0.3 for an early metal's d and 0.7 for a metal's p."}, "notes": ["Our DFT code projects the states on free atoms' orbitals, made orthogonal by Löwdin's method, and our own script averages over energy, so counts and shares are approximate.", "A shell's centre is the mean energy of the middle 80% of its filled states, over all its element's atoms, and its marks are the means around their 10% and 90% points. Its count includes its share of the bonds, so a formally empty shell has one too.", "Energies are from the Fermi level, and states are counted down to −12 eV, or −17 for La 5d, Ga 4s and Ga 4p. A shell may have gaps between its marks, so its centre is a mean and needn't be a level. Weight in a distant band can pull a mark far out, and the centre too.", "Densities of states are of both spins, and are converged to about 5%, except beside narrow peaks and in dips. Those at the Fermi level are averaged over about 0.1 eV, so beside a steep edge they take in its tail.", "The rest of the states lies in shells that aren't named, such as most elements' outer s, or in no orbital, as between the atoms. Most metals' empty p shells aren't projected on, so their neighbours' counts and shares take in part of that weight.", "The d shell of La is wide enough to take in part of the neighbours' states, so its weight in the filled states and at the Fermi level can be too high.", "The f shell of La is empty in the free atom, so its count is mixed in from other states, and its weight in the filled states and at the Fermi level depends much on the projection.", "These states are calculated without spin–orbit coupling, which would split Au 5d."], "values": {"filled_shells": {"La 5d": {"electrons_per_atom": 2.2, "centre_eV": -2.34, "lower_mark_eV": -5.4, "upper_mark_eV": -0.3}, "La 4f": {"electrons_per_atom": 0.2, "centre_eV": -1.87, "lower_mark_eV": -5.0, "upper_mark_eV": -0.2}, "Au 5d": {"electrons_per_atom": 9.6, "centre_eV": -4.85, "lower_mark_eV": -5.3, "upper_mark_eV": -4.2}, "Ga 4s": {"electrons_per_atom": 1.2, "centre_eV": -5.93, "lower_mark_eV": -6.7, "upper_mark_eV": -3.9}, "Ga 4p": {"electrons_per_atom": 2.0, "centre_eV": -1.39, "lower_mark_eV": -3.4, "upper_mark_eV": -0.4}}, "states_at_the_fermi_level_per_eV_per_atom": 0.67, "mean_states_per_eV_per_atom_in_ranges_from_the_fermi_level": {"−1.5 to 0 eV": 0.64, "−0.3 to 0 eV": 0.69, "0 to 0.3 eV": 0.85, "0 to 1.5 eV": 1.33}, "shares_at_the_fermi_level_percent": {"La 5d": 66, "La 4f": 8, "Au 5d": 5, "Ga 4p": 5, "Ga 4s": 1, "the rest": 16}, "states_at_the_fermi_level_per_eV_per_atom_of_its_element": {"La 5d": 0.89, "La 4f": 0.11, "Au 5d": 0.081, "Ga 4s": 0.034, "Ga 4p": 0.32}}, "structure": {"cell": {"a": 3.763, "c": 18.967}, "sites": [["La", "1a", 0, 0, 0], ["La", "2g", 0, 0, 0.2], ["La", "2g", 0, 0, 0.3997], ["Au", "2h", 0.5, 0.5, 0.0992], ["Au", "2h", 0.5, 0.5, 0.2985], ["Ga", "1d", 0.5, 0.5, 0.5]], "relaxed_in": "r²SCAN", "starting_structure": "a calculated one from the Alexandria database"}, "ground_state": {"method": "r²SCAN", "program": "our DFT code", "energy_above_hull_meV_per_atom": 62, "magnetic_order": "none"}, "notes_on_the_results": {"notes": ["Within 1.5 eV of the Fermi level the density of states, per eV and atom and averaged over about 0.1 eV, is highest (2.70) at the upper end of that range. Within 1.5 eV of the Fermi level it is lowest (0.36) at the lower end of that range."]}, "run_times": {"this_property": ["Our DFT code, r²SCAN single point with density of states (10 atoms, 300 k-points, 1,296-point k-mesh for the density of states): 26 s on 16 vCPUs (AMD EPYC)."]}}